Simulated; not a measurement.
{"formula": "CuZn2Al", "space_group": "Pmmn", "property": "orbital make-up of the electronic states", "method": {"name": "r²SCAN, with Löwdin's projections of the states", "program": "our DFT code", "known_error": "In our tests on 61 crystals, our DFT code and VASP agreed within 0.05 eV on a centre and 1 point on a share nine times in ten, but another choice of orbitals often changes a share by 10 to 60% of itself, and typically moves a centre by 0.1 eV, or by 0.3 for an early metal's d and 0.7 for a metal's p."}, "notes": ["Our DFT code projects the states on free atoms' orbitals, made orthogonal by Löwdin's method, and our own script averages over energy, so counts and shares are approximate.", "A shell's centre is the mean energy of the middle 80% of its filled states, over all its element's atoms, and its marks are the means around their 10% and 90% points. Its count includes its share of the bonds, so a formally empty shell has one too.", "In our tests against measurement (in arXiv:1505.05245 and arXiv:2007.11150), r²SCAN put the d states of Zn and Cd 1.6 to 3.2 eV too high.", "Energies are from the Fermi level, and states are counted down to −12 eV, or −17 for Zn 3d and Al 3p. A shell may have gaps between its marks, so its centre is a mean and needn't be a level. Weight in a distant band can pull a mark far out, and the centre too.", "Densities of states are of both spins, and are converged to about 5%, except beside narrow peaks and in dips. Those at the Fermi level are averaged over about 0.1 eV, so beside a steep edge they take in its tail."], "caution": "Some of these results are doubtful; see the notes after them.", "structure": {"origin_choice": 2, "cell": {"a": 4.536, "b": 5.207, "c": 4.601}, "sites": [["Cu", "2a", 0.25, 0.25, 0.1628], ["Zn", "4e", 0.25, 0.0015, 0.6588], ["Al", "2b", 0.25, 0.75, 0.1495]], "relaxed_in": "r²SCAN", "starting_structure": "a calculated one from the Alexandria database"}, "values": {"filled_shells": {"Cu 3d": {"electrons_per_atom": 9.8, "centre_eV": -3.9, "lower_mark_eV": -4.9, "upper_mark_eV": -3.0}, "Zn 3d": {"electrons_per_atom": 10.0, "centre_eV": -8.19, "lower_mark_eV": -8.7, "upper_mark_eV": -7.6}, "Al 3p": {"electrons_per_atom": 3.2, "centre_eV": -4.38, "lower_mark_eV": -8.8, "upper_mark_eV": -1.0}}, "states_at_the_fermi_level_per_eV_per_atom": 0.19, "mean_states_per_eV_per_atom_in_ranges_from_the_fermi_level": {"−1.5 to 0 eV": 0.24, "−0.3 to 0 eV": 0.21, "0 to 0.3 eV": 0.15, "0 to 1.5 eV": 0.27}, "shares_at_the_fermi_level_percent": {"Al 3p": 33, "Cu 3d": 7, "Zn 3d": 2, "the rest": 57}, "states_at_the_fermi_level_per_eV_per_atom_of_its_element": {"Cu 3d": 0.057, "Zn 3d": 0.008, "Al 3p": 0.25}}, "ground_state": {"method": "r²SCAN", "program": "our DFT code", "energy_above_hull_meV_per_atom": 63, "magnetic_order": "none"}, "notes_on_the_results": {"notes": ["Within 1.5 eV of the Fermi level the density of states, per eV and atom and averaged over about 0.1 eV, is highest (0.38) at +1.25 eV. Within 1.5 eV of the Fermi level it is lowest (0.13) at +0.25 eV.", "The rest of the states lies in shells that aren't named, such as most elements' outer s, or in no orbital, as between the atoms. At the Fermi level it is so large that the named shells are a poor description. Most metals' empty p shells aren't projected on, so their neighbours' counts and shares take in part of that weight."]}, "run_times": {"this_property": ["Our DFT code, r²SCAN single point with density of states (8 atoms, 448 k-points, 2,730-point k-mesh for the density of states): 19 s on 16 vCPUs (AMD EPYC)."]}}